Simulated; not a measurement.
{"material": "amorphous Y₇₀Zr₁₆Hf₁₄ oxide", "family": "amorphous high-κ oxides", "design": {"base": "Y", "second": "Hf", "second_percent": 14, "third": "Zr", "third_percent": 16, "fourth": null, "fourth_percent": 0, "nitrogen": 0}, "nominal_atomic_percent": {"Hf": 5.28, "O": 62.26, "Y": 26.42, "Zr": 6.04}, "method": "One cell of this glass, which learned potentials quenched from the melt and DFT then relaxed. One cell's values scatter about the glass's. Springs kept the hot anions from pairing. So fast a quench leaves more disorder than a real glass has, and the composition may really crystallise or unmix. VASP then calculated the cells in r²SCAN+rVV10 at one k-point, without spin. A cell counts as relaxed if no force is over 0.15 eV/Å. A learned potential proposes how the ions follow a strain or a field, and directions in which it slides are pinned. That can leave one cell's modulus a fifth too high. The moduli are Voigt's averages, an upper bound. Neighbours are counted within 1.32 times the cation's usual distance to its three nearest anions, and their means are over the cations. The mean bond length averages each kind of bond's median. The formation energy is from the elements' crystals and molecules, whose runs had their own cutoff and k-meshes, with no correction. The electrons' responses are plain r²SCAN's. The spectrum is of independent electrons on a finer mesh, with the empty bands raised by HSE06's shift. Tauc's line is fitted where α is 30,000 to 200,000 per cm, and no gap is given where it ends well below the cells' lowest transitions. The index is at 633 nm, from ε∞ in a finite field, with that spectrum's dispersion.", "check_against_measurements": {"summary": "Against measurements on dense films and bulk glasses of oxides and oxynitrides, this method's mean error, and its root-mean-square error in a change, were: density 1% low and 5% (45 cases); Young's modulus 18% low and 21% (29 cases); index 1% high and 3% (34 cases); dielectric constant κ 3% low and 37% (76 cases); Tauc gap 13% low and 23% (31 cases, and 1 with no value). Over amorphous materials of all sorts, they were 1% high and 2% for 50 bond lengths, and 1% high and 13% for 53 coordination numbers. No formation energy or thermal conductivity was compared.", "properties": {"density": {"bar": "met", "least_change_taken_as_resolved": "12%"}, "Young's modulus": {"bar": "missed, with an error in a change of 21% (23% among films), against a bar of 11% and 64% for predicting no change", "least_change_taken_as_resolved": "26%"}, "refractive index": {"bar": "missed, with an error in a change of 4.1% among films, against a bar of 3.5% and 19% for predicting no change", "least_change_taken_as_resolved": "7%"}, "dielectric constant κ": {"bar": "missed, with an error in a change of 37% (45% among films), against a bar of 15% and 90% for predicting no change", "least_change_taken_as_resolved": "57%"}, "Tauc gap": {"bar": "missed, with an error in a change of 23%, against a bar of 9% and 39% for predicting no change", "least_change_taken_as_resolved": "26%"}, "mean bond length": {"bar": "missed, with an error in a change of 2.7% among films, against a bar of 2% and 22% for predicting no change", "least_change_taken_as_resolved": "4%"}, "mean coordination number": {"bar": "missed, with an error in a change of 13% (15% among films), against a bar of 10% and 69% for predicting no change", "least_change_taken_as_resolved": "17%"}}}, "atoms_in_the_cell": {"Hf": 5, "O": 61, "Y": 26, "Zr": 6}, "density_g_per_cm3": 5.882, "youngs_modulus_gpa": 118.289, "mean_coordination": 6.459, "mean_bond_length_angstrom": 2.254, "formation_energy_ev_per_atom": -3.782, "bulk_modulus_gpa": 116.696, "shear_modulus_gpa": 44.434, "failures": [], "structure_from_the_learned_potential": {"cubic_cell_side_angstrom": 11.034, "positions_angstrom": {"Hf": [[4.291, 7.046, 0.732], [1.057, 7.381, 6.845], [7.311, 5.694, 0.553], [4.849, 4.155, 3.126], [7.305, 0.355, 9.438]], "O": [[4.512, 8.679, 10.379], [7.688, 1.617, 0.082], [3.718, 8.594, 1.972], [3.851, 5.62, 2.269], [6.1, 4.818, 4.592], [5.449, 0.775, 10.179], [3.165, 2.145, 6.476], [8.822, 1.971, 2.914], [10.991, 0.813, 6.632], [5.752, 10.796, 2.218], [5.696, 2.286, 4.837], [9.982, 0.285, 0.83], [2.906, 7.745, 7.814], [8.937, 5.578, 7.647], [5.77, 6.363, 10.286], [8.645, 10.766, 5.727], [9.848, 3.552, 9.572], [8.423, 1.653, 8.212], [5.866, 2.553, 7.633], [0.831, 5.629, 5.658], [10.881, 10.086, 3.91], [3.34, 3.858, 4.443], [1.259, 9.557, 6.968], [4.337, 2.416, 2.298], [3.331, 10.767, 7.482], [8.442, 3.404, 5.674], [1.161, 1.723, 4.445], [10.724, 0.072, 9.259], [8.161, 9.195, 2.764], [0.155, 7.559, 2.665], [5.744, 7.838, 7.439], [3.668, 2.919, 10.658], [2.016, 7.924, 5.097], [3.829, 5.61, 6.18], [5.67, 10.146, 5.037], [2.818, 0.107, 10.076], [3.598, 4.014, 8.199], [7.062, 4.13, 10.358], [8.991, 4.754, 1.528], [8.52, 7.047, 10.602], [0.035, 8.176, 8.898], [1.199, 4.719, 2.966], [6.476, 4.152, 1.903], [9.443, 5.603, 4.029], [2.466, 0.359, 1.951], [6.053, 5.098, 7.313], [0.73, 2.739, 0.89], [1.086, 5.619, 8.258], [4.679, 7.495, 4.581], [7.391, 7.677, 4.998], [6.207, 7.026, 1.657], [0.321, 5.58, 0.203], [10.774, 3.42, 6.805], [1.432, 2.434, 8.838], [6.328, 10.956, 7.729], [8.327, 9.436, 8.519], [1.011, 9.429, 0.338], [2.887, 10.519, 4.635], [3.114, 6.081, 10.492], [10.186, 7.83, 6.218], [7.568, 9.92, 10.871]], "Y": [[7.154, 1.395, 6.249], [7.147, 9.341, 6.515], [9.962, 9.357, 10.618], [8.017, 3.935, 3.563], [9.596, 8.263, 4.09], [2.638, 6.077, 4.212], [4.207, 10.464, 0.591], [4.598, 0.667, 3.825], [1.629, 9.428, 2.788], [9.503, 2.749, 0.596], [6.695, 8.238, 9.654], [7.991, 0.056, 1.752], [1.955, 4.189, 10.296], [3.756, 8.998, 6.09], [2.02, 2.647, 2.743], [10.295, 6.074, 9.395], [5.654, 2.676, 0.341], [6.072, 8.659, 3.209], [7.648, 3.884, 8.324], [1.821, 4.007, 6.86], [1.073, 0.656, 0.166], [2.142, 9.3, 9.157], [10.16, 0.959, 4.488], [4.225, 6.101, 8.528], [10.194, 9.876, 7.344], [3.816, 1.615, 8.732]], "Zr": [[1.952, 0.49, 6.117], [5.94, 6.492, 5.77], [10.561, 2.036, 8.323], [4.777, 3.647, 6.297], [10.822, 5.697, 2.107], [9.861, 5.023, 5.984]]}}, "structure_relaxed_by_dft": {"cubic_cell_side_angstrom": 11.01, "positions_angstrom": {"Hf": [[4.274, 7.016, 0.73], [1.075, 7.363, 6.816], [7.306, 5.683, 0.557], [4.847, 4.11, 3.112], [7.308, 0.349, 9.415]], "O": [[4.478, 8.66, 10.359], [7.682, 1.612, 0.075], [3.707, 8.561, 1.976], [3.857, 5.586, 2.245], [6.073, 4.845, 4.549], [5.439, 0.781, 10.148], [3.199, 2.105, 6.404], [8.779, 1.966, 2.96], [10.968, 0.816, 6.616], [5.732, 10.749, 2.235], [5.715, 2.325, 4.759], [9.959, 0.247, 0.888], [2.901, 7.711, 7.796], [8.883, 5.626, 7.669], [5.738, 6.327, 10.272], [8.649, 10.736, 5.736], [9.862, 3.55, 9.542], [8.393, 1.648, 8.167], [5.844, 2.535, 7.603], [0.843, 5.626, 5.6], [10.887, 10.031, 3.975], [3.321, 3.849, 4.42], [1.265, 9.531, 6.95], [4.344, 2.381, 2.26], [3.339, 10.735, 7.477], [8.339, 3.527, 5.736], [1.176, 1.715, 4.435], [10.636, 0.105, 9.267], [8.172, 9.174, 2.753], [0.212, 7.536, 2.675], [5.722, 7.831, 7.424], [3.652, 2.931, 10.616], [2.022, 7.932, 5.07], [3.825, 5.622, 6.144], [5.71, 10.193, 5.059], [2.791, 0.104, 10.066], [3.556, 3.996, 8.132], [7.11, 4.135, 10.313], [8.969, 4.748, 1.543], [8.518, 7.052, 10.604], [0.032, 8.172, 8.883], [1.21, 4.696, 2.939], [6.466, 4.159, 1.881], [9.433, 5.627, 4.017], [2.468, 0.34, 1.974], [6.015, 5.088, 7.304], [0.714, 2.711, 0.879], [1.051, 5.605, 8.183], [4.674, 7.517, 4.57], [7.389, 7.651, 4.99], [6.204, 7.046, 1.63], [0.311, 5.546, 0.195], [10.693, 3.443, 6.767], [1.447, 2.417, 8.737], [6.316, 10.909, 7.727], [8.305, 9.41, 8.524], [1.007, 9.368, 0.316], [2.901, 10.472, 4.639], [3.084, 6.065, 10.451], [10.148, 7.761, 6.22], [7.532, 9.896, 10.87]], "Y": [[7.096, 1.354, 6.219], [7.168, 9.294, 6.513], [9.907, 9.31, 10.634], [7.991, 3.94, 3.592], [9.585, 8.216, 4.082], [2.642, 6.082, 4.176], [4.193, 10.462, 0.603], [4.575, 0.675, 3.827], [1.67, 9.373, 2.868], [9.474, 2.768, 0.583], [6.654, 8.227, 9.652], [7.956, 0.074, 1.771], [1.925, 4.167, 10.228], [3.783, 8.986, 6.124], [2.024, 2.636, 2.713], [10.263, 6.078, 9.378], [5.65, 2.698, 0.298], [6.067, 8.645, 3.204], [7.642, 3.879, 8.239], [1.784, 3.961, 6.765], [1.044, 0.609, 0.204], [2.154, 9.226, 9.204], [10.151, 0.932, 4.48], [4.209, 6.067, 8.504], [10.184, 9.851, 7.359], [3.802, 1.601, 8.696]], "Zr": [[1.949, 0.462, 6.112], [5.911, 6.476, 5.757], [10.532, 2.033, 8.29], [4.75, 3.645, 6.275], [10.804, 5.687, 2.104], [9.821, 5.109, 5.994]]}}, "run_times": ["melt and quench on the learned potential PET-MAD-S 1.6 (with VASP's single points, to correct its pressure), 6 runs (98 to 101 atoms): 7,361 to 13,217 s each on 4 vCPUs (AMD EPYC).", "r²SCAN+rVV10 relaxation in VASP, 6 runs (98 to 101 atoms): 458 to 874 s each on 16 vCPUs (AMD EPYC).", "r²SCAN response to a field in VASP, 4 runs (98 to 101 atoms): 2,199 to 2,525 s each on 16 vCPUs (AMD EPYC).", "r²SCAN+rVV10 force constants in VASP, 4 runs (98 to 101 atoms): 825 to 919 s each on 16 vCPUs (AMD EPYC).", "r²SCAN+rVV10 elastic constants in VASP, 6 runs (98 to 101 atoms): 1,203 to 2,066 s each on 16 vCPUs (AMD EPYC).", "HSE06 levels in VASP, 4 runs (98 to 101 atoms): 204 to 526 s each on 16 vCPUs (AMD EPYC, Intel Xeon).", "r²SCAN optical spectrum in VASP, 4 runs (98 to 101 atoms): 588 to 1,241 s each on 16 vCPUs (AMD EPYC, Intel Xeon)."]}